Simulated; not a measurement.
{"material": "amorphous SiO₂/largely crystalline HfO₂ with an oxide layer of 75% Zr and 25% Ti", "family": "dipole layers between amorphous silica and largely crystalline hafnia", "design": {"dopant": "Zr", "codopant": "Ti", "share": 25}, "added_cations_1e14_per_cm2": {"Ti": 1.81, "Zr": 5.44}, "method": "Learned potentials made this structure. NEP89 quenched the two films, and PET-MAD relaxed them, and then, with every mass set to 25 u, melted the middle of the stack at 5000 K, held it at 3200 K for 4.5 ps, cooled it to 1400 K in 9 ps and then to 100 K, and relaxed it. r²SCAN at 500 eV (PAW, Γ point, dipole correction) then relaxed it for up to 12 steps, towards 0.12 eV/Å. Atoms tagged 0 stayed where the potentials put them, and those tagged 2 moved as one body. The undoped stacks' and crystalline oxides' values were calculated beforehand in the DFT code, with the same PAW files. A threshold shift is the vacuum step of a blank, which is the same stack with a layer of HfO₂, less this stack's.", "check_against_measurements": "This method missed its check: for six elements, differences between mean shifts were 0.32 V off, where 0.25 was allowed and predicting no change gives 0.44. That supports a large change's direction, and not its size. The other quantities are unchecked. Measured with Ti alone, in other stacks: about +0.25 V for 1 nm of its oxide (Maeng et al., Applied Physics Letters 96, 082905, 2010). No measured shift was compared for Zr.", "limits": "There is no silicon channel, gate metal or fixed charge, and the layer was put at the interface by hand. The potentials have no explicit long-range electrostatics. PET-MAD's energies favour large dipoles more than r²SCAN's do, so it probably exaggerates differences between layers. The slab's free faces can set its gap. The melt's height is fixed by an assumed volume for each oxide, which the added thickness mostly repeats.", "note": "This is one small glass. Its step scatters from glass to glass by 0.6 to 1.2 V, depending on the layer, so only the mean of many is a prediction. A state's shares are as the DFT code divides it among the atoms, and another division would give other shares.", "zero_of_the_shifts": "The blank only adds HfO₂ to HfO₂, which should shift nothing, yet its vacuum step lies 0.26 ± 0.05 V from that of the stack with no layer, for an unknown cause. So the zero of these shifts is unsure by about that much, and those from the blank were mostly more negative than the measured ones. This layer's mean shift is negative from the blank and positive from the stack with no layer, so the calculation doesn't show which way it moves a threshold.", "threshold_shift_of_all_cells_V": {"mean": -0.047, "standard_error": 0.061, "cells": 127, "mean_from_the_stack_with_no_layer": 0.218}, "r2SCAN": {"vacuum_step_hafnia_less_silica_eV": -1.12, "slab_gap_eV": 3.48, "highest_filled_state_shares": {"O": 0.95, "Si": 0.0, "Hf": 0.01, "Ti": 0.01, "Zr": 0.02}, "lowest_empty_state_shares": {"O": 0.19, "Si": 0.0, "Hf": 0.02, "Ti": 0.76, "Zr": 0.03}, "threshold_shift_V": -0.294, "largest_force_left_eV_per_angstrom": 0.284, "dopants": {"Ti": {"effective_coordination_number": 3.92, "oxygen_bond_angstrom": 1.85, "share_of_its_oxygens_on_Si": 0.0, "share_of_its_oxygens_on_Hf": 0.56}, "Zr": {"effective_coordination_number": 4.56, "oxygen_bond_angstrom": 2.028, "share_of_its_oxygens_on_Si": 0.32, "share_of_its_oxygens_on_Hf": 0.48}}, "Si_O_Si_bridges": 44, "oxygens_on_one_Si": 8, "O_O_bonds": 0}, "structure_from_the_learned_potentials": {"cell_angstrom": [10.5, 10.5, 29.0], "elements": "O O O O O Si Si O Si Si Si O Si Si O O O Si O Si Si O O Si Si Si O O O O O Si O O O O O O O O Si O O O Si O O O O O O O O Si O O O Si Si O Si Si Si O Si O Si O O O O O Hf O O O Hf O Hf O O O O O O O Hf O O O Hf Hf O O O O Hf O O O O O O Hf Hf O Hf O Hf O O Hf O O Hf Hf O O Hf O Hf O Hf O Hf O Hf O O Hf O Hf O O Hf O O O O O O O Hf Hf O O O Ti Ti O O O O Zr O O O Zr O O Zr O Zr Zr O O Zr O", "tags": "101011000000111100101101001100010011001110100001010111001011010010110110211222221212112212212221212111111112222111222112211211122212121221211211111111111111111111111111", "positions_angstrom": [[8.264, 10.234, 11.87], [6.463, 9.793, 5.182], [8.083, 5.37, 12.308], [7.145, 3.904, 5.562], [5.467, 5.525, 12.312], [9.401, 0.678, 8.949], [5.062, 9.721, 6.02], [4.737, 3.018, 6.106], [2.286, 0.317, 6.099], [1.471, 7.931, 7.368], [6.609, 5.971, 8.455], [3.157, 4.156, 7.836], [1.354, 6.231, 11.474], [9.346, 4.48, 11.809], [10.067, 9.914, 9.776], [0.29, 5.156, 12.097], [5.326, 6.929, 8.08], [5.747, 4.28, 6.297], [3.197, 10.173, 13.043], [3.699, 2.698, 7.295], [0.739, 8.82, 10.194], [5.188, 3.184, 10.983], [3.79, 0.089, 5.463], [5.114, 3.88, 12.484], [8.681, 3.822, 6.13], [6.807, 9.943, 8.449], [5.688, 9.98, 12.141], [1.218, 8.043, 8.907], [4.597, 8.189, 5.91], [6.177, 4.528, 7.848], [0.676, 4.201, 8.474], [4.058, 2.367, 10.098], [8.748, 3.639, 7.75], [8.982, 10.395, 5.242], [2.581, 6.44, 12.468], [6.764, 5.95, 10.045], [1.889, 9.407, 6.811], [8.011, 6.479, 7.734], [9.875, 2.066, 9.664], [7.767, 0.71, 8.908], [2.146, 4.395, 9.117], [4.516, 2.015, 8.514], [3.671, 3.519, 13.139], [9.978, 0.842, 7.459], [9.97, 1.032, 5.843], [5.452, 10.163, 7.559], [8.366, 7.775, 5.42], [2.661, 3.21, 10.09], [2.732, 6.909, 7.116], [2.046, 9.579, 10.714], [0.962, 0.732, 5.235], [3.615, 1.065, 10.931], [6.068, 3.361, 13.704], [2.46, 0.251, 11.723], [9.45, 2.54, 5.483], [2.49, 1.681, 6.973], [7.06, 7.752, 11.955], [7.912, 9.303, 5.761], [6.982, 9.31, 11.459], [6.623, 9.172, 9.851], [9.066, 6.73, 6.474], [6.856, 6.186, 11.638], [4.341, 6.862, 6.771], [4.889, 5.607, 5.866], [4.754, 9.8, 13.447], [9.337, 5.275, 5.792], [9.765, 3.579, 8.998], [5.119, 0.46, 14.51], [0.046, 7.358, 6.804], [2.013, 5.711, 10.043], [9.179, 4.464, 10.192], [7.828, 9.237, 7.394], [9.571, 9.44, 22.278], [7.371, 6.094, 15.807], [4.03, 4.27, 18.297], [0.184, 0.691, 21.999], [6.902, 7.69, 23.369], [5.751, 2.44, 23.808], [4.312, 2.438, 22.289], [2.943, 9.432, 23.751], [6.74, 9.458, 19.899], [0.499, 5.941, 23.814], [1.184, 7.716, 18.057], [5.752, 5.944, 23.808], [4.023, 7.737, 18.153], [9.242, 2.363, 20.153], [6.903, 4.191, 23.374], [2.942, 5.935, 23.762], [4.085, 9.439, 20.12], [0.184, 4.189, 22.002], [9.568, 2.441, 22.281], [2.659, 7.68, 19.663], [2.906, 0.689, 21.804], [5.431, 4.188, 21.993], [2.943, 2.431, 23.767], [1.242, 0.76, 18.094], [9.57, 5.941, 22.277], [9.415, 7.818, 15.044], [0.499, 2.438, 23.818], [0.382, 9.631, 16.403], [4.052, 2.409, 20.087], [1.26, 4.058, 18.217], [9.292, 9.378, 20.111], [5.214, 2.467, 18.296], [0.105, 9.479, 18.496], [6.509, 7.729, 18.015], [0.697, 7.607, 15.924], [5.433, 7.687, 21.983], [4.314, 5.937, 22.288], [2.909, 7.676, 21.803], [8.19, 2.444, 23.746], [7.906, 7.701, 19.63], [9.133, 0.584, 18.178], [4.075, 6.022, 20.144], [1.651, 7.686, 23.388], [1.65, 4.186, 23.394], [8.159, 4.19, 21.79], [10.196, 2.132, 16.526], [5.307, 9.457, 18.466], [8.159, 0.695, 21.789], [6.9, 0.691, 23.372], [9.24, 6.034, 20.07], [2.685, 0.72, 19.675], [8.19, 9.441, 23.739], [2.646, 4.158, 19.722], [9.22, 4.122, 18.279], [7.81, 0.728, 19.704], [2.907, 4.178, 21.81], [0.5, 9.438, 23.816], [4.316, 9.437, 22.28], [1.572, 5.946, 19.867], [1.652, 0.686, 23.39], [9.733, 0.687, 14.535], [0.187, 7.691, 21.994], [7.82, 4.229, 19.649], [5.751, 9.44, 23.802], [8.191, 5.944, 23.741], [1.563, 9.451, 19.901], [8.161, 7.688, 21.787], [6.549, 0.694, 17.967], [6.712, 5.967, 19.848], [5.429, 0.69, 21.987], [0.041, 2.475, 18.546], [5.233, 5.994, 18.446], [4.928, 2.801, 16.287], [7.518, 2.52, 15.864], [6.476, 4.32, 17.876], [8.065, 7.754, 16.186], [0.763, 0.89, 15.851], [9.124, 7.826, 17.914], [0.428, 7.601, 11.228], [0.15, 5.834, 16.452], [1.06, 0.942, 12.175], [3.833, 6.607, 14.043], [2.393, 7.378, 15.078], [2.288, 1.556, 15.241], [9.252, 2.992, 12.44], [4.105, 2.162, 14.653], [1.522, 2.388, 20.025], [4.87, 8.285, 13.96], [6.482, 4.309, 15.627], [6.72, 2.497, 19.755], [0.082, 5.747, 18.386], [8.24, 0.828, 16.246], [7.456, 9.48, 15.965], [4.766, 5.392, 15.331], [9.628, 1.069, 12.587], [4.051, 0.657, 18.161]]}, "structure_after_r2SCAN": {"cell_angstrom": [10.5, 10.5, 29.0], "elements": "O O O O O Si Si O Si Si Si O Si Si O O O Si O Si Si O O Si Si Si O O O O O Si O O O O O O O O Si O O O Si O O O O O O O O Si O O O Si Si O Si Si Si O Si O Si O O O O O Hf O O O Hf O Hf O O O O O O O Hf O O O Hf Hf O O O O Hf O O O O O O Hf Hf O Hf O Hf O O Hf O O Hf Hf O O Hf O Hf O Hf O Hf O Hf O O Hf O Hf O O Hf O O O O O O O Hf Hf O O O Ti Ti O O O O Zr O O O Zr O O Zr O Zr Zr O O Zr O", "tags": "101011000000111100101101001100010011001110100001010111001011010010110110211222221212112212212221212111111112222111222112211211122212121221211211111111111111111111111111", "positions_angstrom": [[8.216, 10.375, 11.735], [6.463, 9.793, 5.182], [8.119, 5.459, 12.292], [7.145, 3.904, 5.562], [5.484, 5.718, 12.269], [9.365, 0.707, 8.932], [5.062, 9.721, 6.02], [4.737, 3.018, 6.106], [2.286, 0.317, 6.099], [1.471, 7.931, 7.368], [6.609, 5.971, 8.455], [3.157, 4.156, 7.836], [1.451, 6.365, 11.439], [9.409, 4.623, 11.782], [10.03, 9.943, 9.744], [0.324, 5.358, 12.059], [5.326, 6.929, 8.08], [5.747, 4.28, 6.297], [3.123, 9.888, 12.782], [3.699, 2.698, 7.295], [0.791, 8.94, 10.106], [5.11, 3.398, 10.879], [3.79, 0.089, 5.463], [4.997, 4.126, 12.355], [8.681, 3.822, 6.13], [6.807, 9.943, 8.449], [5.666, 9.968, 12.106], [1.169, 8.012, 8.896], [4.597, 8.189, 5.91], [6.177, 4.528, 7.848], [0.676, 4.201, 8.474], [4.045, 2.429, 10.083], [8.748, 3.639, 7.75], [8.982, 10.395, 5.242], [2.692, 6.564, 12.41], [6.798, 5.993, 10.038], [1.889, 9.407, 6.811], [8.011, 6.479, 7.734], [9.82, 2.093, 9.682], [7.736, 0.74, 8.872], [2.14, 4.407, 9.108], [4.516, 2.015, 8.514], [3.532, 3.888, 13.01], [9.978, 0.842, 7.459], [9.97, 1.032, 5.843], [5.452, 10.163, 7.559], [8.366, 7.775, 5.42], [2.595, 3.173, 10.05], [2.732, 6.909, 7.116], [2.095, 9.848, 10.321], [0.962, 0.732, 5.235], [3.71, 1.206, 11.084], [5.888, 3.504, 13.564], [2.487, 0.258, 11.585], [9.45, 2.54, 5.483], [2.49, 1.681, 6.973], [7.166, 7.836, 11.939], [7.912, 9.303, 5.761], [6.983, 9.371, 11.425], [6.611, 9.173, 9.833], [9.066, 6.73, 6.474], [6.907, 6.287, 11.62], [4.341, 6.862, 6.771], [4.889, 5.607, 5.866], [4.655, 9.821, 13.348], [9.337, 5.275, 5.792], [9.758, 3.613, 9.001], [4.846, 0.611, 14.276], [0.046, 7.358, 6.804], [2.062, 5.738, 10.024], [9.222, 4.56, 10.166], [7.828, 9.237, 7.394], [9.24, 9.616, 21.932], [7.235, 6.218, 15.44], [3.767, 4.384, 17.994], [-0.147, 0.867, 21.652], [6.571, 7.866, 23.023], [5.42, 2.616, 23.462], [3.981, 2.614, 21.942], [2.612, 9.608, 23.404], [6.429, 9.606, 19.559], [0.168, 6.117, 23.468], [0.893, 7.894, 17.748], [5.421, 6.12, 23.462], [3.715, 7.93, 17.797], [8.944, 2.523, 19.806], [6.572, 4.367, 23.028], [2.611, 6.111, 23.416], [3.776, 9.614, 19.772], [-0.147, 4.365, 21.655], [9.237, 2.617, 21.935], [2.371, 7.844, 19.325], [2.575, 0.865, 21.457], [5.1, 4.364, 21.646], [2.612, 2.607, 23.421], [0.988, 0.935, 17.739], [9.239, 6.117, 21.931], [9.175, 8.002, 14.723], [0.168, 2.614, 23.472], [0.098, 9.797, 16.11], [3.748, 2.557, 19.769], [0.984, 4.244, 17.882], [8.973, 9.56, 19.763], [4.94, 2.6, 18.015], [-0.191, 9.643, 18.189], [6.23, 7.929, 17.596], [0.446, 7.79, 15.624], [5.102, 7.863, 21.637], [3.983, 6.113, 21.942], [2.578, 7.852, 21.456], [7.859, 2.62, 23.4], [7.571, 7.856, 19.264], [8.88, 0.764, 17.835], [3.749, 6.198, 19.75], [1.32, 7.862, 23.041], [1.318, 4.362, 23.048], [7.828, 4.366, 21.443], [10.02, 2.338, 16.188], [5.02, 9.623, 18.117], [7.828, 0.871, 21.443], [6.569, 0.867, 23.025], [8.918, 6.215, 19.727], [2.399, 0.887, 19.343], [7.859, 9.617, 23.393], [2.36, 4.347, 19.384], [8.944, 4.304, 17.952], [7.52, 0.89, 19.358], [2.576, 4.354, 21.464], [0.169, 9.614, 23.469], [3.985, 9.613, 21.934], [1.249, 6.12, 19.548], [1.32, 0.862, 23.043], [9.583, 0.815, 14.279], [-0.144, 7.867, 21.647], [7.516, 4.421, 19.311], [5.42, 9.616, 23.455], [7.86, 6.12, 23.395], [1.255, 9.637, 19.577], [7.83, 7.864, 21.44], [6.265, 0.848, 17.664], [6.388, 6.148, 19.408], [5.098, 0.866, 21.64], [-0.24, 2.671, 18.221], [4.892, 6.155, 17.928], [4.7, 2.988, 16.0], [7.351, 2.668, 15.638], [6.244, 4.432, 17.569], [7.8, 7.935, 15.837], [0.623, 1.058, 15.668], [8.839, 8.002, 17.566], [0.629, 7.813, 11.262], [-0.056, 6.012, 16.124], [1.09, 0.918, 12.076], [3.745, 6.772, 14.121], [2.225, 7.623, 14.905], [2.109, 1.688, 14.936], [9.37, 3.134, 12.389], [3.911, 2.346, 14.387], [1.224, 2.556, 19.682], [4.865, 8.39, 14.056], [6.373, 4.428, 15.461], [6.43, 2.665, 19.456], [-0.204, 5.922, 18.064], [8.097, 0.953, 15.882], [7.221, 9.677, 15.583], [4.632, 5.764, 15.671], [9.643, 1.185, 12.367], [3.758, 0.827, 17.819]]}, "run_times": ["melt and quench of 2 cells with the learned potential PET-MAD, 64 runs (168 atoms): 2,771 to 4,837 s each on 4 vCPUs (AMD EPYC, Intel Xeon).", "r²SCAN relaxation, 128 runs (168 atoms): 106 to 725 s each on 16 vCPUs (AMD EPYC, Intel Xeon).", "HSE06 single point, 4 runs (168 atoms): 511 to 561 s each on 16 vCPUs (AMD EPYC)."]}